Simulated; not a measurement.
{"formula": "SrSiF6", "space_group": "R-3m", "property": "spin–orbit splittings at the band edges", "method": {"name": "r²SCAN with spin–orbit coupling", "program": "dft", "known_error": "In our tests on 11 semiconductors with no atom heavier than tellurium, r²SCAN's split-off energies were typically 5% under the measured ones (in Carrier and Wei, arXiv:cond-mat/0403409), while its gaps are usually too narrow, and its spin splittings have had only one test against measurement (Sakano et al., arXiv:1205.3005)."}, "notes": ["The bands, and so the gap, were made self-consistent with spin–orbit coupling, with no atom moved.", "The crystal has an inversion, which with time reversal keeps every level twofold, so no band's spins are split.", "The remaining notes are on the crystal's structure and ground state.", "The gap of a halide in r²SCAN is typically 25 to 35% too narrow, by our tests."], "caution": "The crystal's structure or ground state is in some doubt; see the notes after the results.", "structure": {"cell": {"a": 6.968, "c": 6.643}, "sites": [["Sr", "3a", 0, 0, 0], ["Si", "3b", 0, 0, 0.5], ["F", "18h", 0.1129, 0.8871, 0.651]], "relaxed_in": "r²SCAN", "starting_structure": "a calculated one, made by putting other elements into a structure from the Materials Project or the Crystallography Open Database and relaxing it with the learned potential PET-OMat"}, "values": {"r²SCAN_gap_without_the_coupling_eV": 8.69, "r²SCAN_gap_with_the_coupling_eV": 8.69, "valence_top_at": "Γ", "conduction_bottom_at": "Γ", "valence_spin_splitting_meV": 0, "valence_spin_splitting_coefficient_α_eV_Å": 0, "conduction_spin_splitting_meV": 0, "conduction_spin_splitting_coefficient_α_eV_Å": 0}, "ground_state": {"method": "r²SCAN", "program": "dft", "energy_above_hull_meV_per_atom": 0, "magnetic_order": "none"}, "notes_on_the_results": {"notes": ["Without the coupling, neither edge is a threefold level that lies clear of the other bands, so no split-off energy is given.", "The remaining notes are on the crystal's structure and ground state.", "Learned potentials relaxed some other structures of this formula and put them higher, and DFT didn't calculate them, so one may still be lower."]}, "run_times": {"this_property": ["r²SCAN+SOC single point with band energies (8 atoms, 5×5×5 k-mesh, with a search for the band edges over many further k-points): 6 s on 16 vCPUs (AMD EPYC)."]}}